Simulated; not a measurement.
{"formula": "Cu3SbSe4", "space_group": "I-42m", "property": "the elastic constants, and the bulk, shear and Young's moduli", "method": {"name": "small strains, starting from the crystal as relaxed in revPBE+D3", "program": "our DFT code", "run_in": "revPBE+D3", "as_run": ["Our DFT code strained the relaxed crystal, in revPBE+D3."], "in_general": "The cell is strained slightly along each independent direction, its atoms are relaxed, and the elastic constants are read from the stresses, in the ground state's own method and magnetic order. The moduli are Hill's means for a dense polycrystal at 0 K. They say how a perfect crystal gives at first, and nothing of when it yields or breaks. Our DFT code, VASP or ABINIT gives the forces and stresses, and our own scripts fit the constants to them. Outside our DFT code they also relax the atoms, and they correct VASP's stress for its cutoff."}, "notes": ["Our DFT code strained the relaxed crystal, in revPBE+D3."], "values": {"bulk_modulus_in_GPa": 70, "shear_modulus_in_GPa": 19, "Young's_modulus_in_GPa": 53}, "structure": {"cell": {"a": 5.61, "c": 11.144}, "sites": [["Cu", "2a", 0, 0, 0], ["Cu", "4d", 0, 0.5, 0.25], ["Sb", "2b", 0, 0, 0.5], ["Se", "8i", 0.2315, 0.2315, 0.1347]], "relaxed_in": "revPBE+D3", "starting_structure": "a measured one from the Crystallography Open Database"}, "notes_on_the_results": {"notes": ["Elastic constants in GPa (atoms relaxed under strains of about 2%, x along a and y in the plane of a and b): C₁₁ = 85.9, C₁₂ = 62.4, C₁₃ = 61.9, C₃₃ = 83.7, C₄₄ = 28.1, C₆₆ = 25.3.", "A polycrystal, by Hill's mean: bulk modulus 69.7 GPa, shear modulus 19.3 GPa, Young's modulus 53.0 GPa, Poisson's ratio 0.37."]}, "run_times": {"this_calculation": ["Our DFT code, revPBE+D3 relaxation in a fixed cell for the elastic constants, 4 runs (8 atoms, 12×12×12 k-mesh): from 69 s (5 steps) to 7.0 min (6 steps) on 16 vCPUs, summing to 12 min."]}}